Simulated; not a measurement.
{"formula": "MnFePt3", "space_group": "C2/c", "property": "altermagnetism and spin splitting", "method": {"name": "r²SCAN", "program": "dft", "known_error": "Its classing of a given order agreed with a second analysis for all 137 antiferromagnets in our tests, so it is as sure as the calculated order and structure."}, "notes": ["In the calculated order, spins are opposed in all of the Fe–Mn pairs at 2.79 Å and in none at 2.96 Å. The real crystal's pattern can be another.", "The values leave out spin–orbit coupling.", "The remaining notes are on the crystal's structure and ground state.", "r²SCAN puts the magnetic metals Cr, Fe and Co too low in energy beside many of their compounds, so one that has been made can seem unstable, most of all where that element is among its competing phases.", "r²SCAN can give a metal moments that are too large, or that the real one lacks, and can choose the wrong order."], "caution": "The crystal's structure or ground state is in some doubt; see the notes after the results.", "values": {"is_altermagnet": false, "largest_spin_moment_within_a_sphere_μB": 3.94}, "structure": {"cell": {"a": 4.575, "b": 14.431, "c": 4.577, "beta": 104.8}, "sites": [["Mn", "4e", 0, 0.149, 0.25], ["Fe", "4e", 0, 0.3542, 0.25], ["Pt", "4e", 0, 0.5565, 0.25], ["Pt", "4e", 0, 0.7497, 0.25], ["Pt", "4e", 0, 0.9422, 0.25]], "relaxed_in": "r²SCAN", "starting_structure": "a calculated one from the Alexandria database"}, "ground_state": {"method": "r²SCAN", "program": "dft", "energy_above_hull_meV_per_atom": 54, "magnetic_order": "antiferromagnetic"}, "notes_on_the_results": {"notes": ["It isn't an altermagnet, since a translation takes one spin's atoms to the other's, which makes the two spins' bands the same at every k-point. None of the orders that were searched is one.", "The remaining notes are on the crystal's structure and ground state.", "In its magnetic order, a distortion strains the crystal by up to 0.2% and shifts atoms by up to 0.02 Å, which is averaged out in the structure that is given."]}}